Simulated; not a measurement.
{"formula": "Zn2GeSiN4", "space_group": "I-4", "property": "point defect", "of": {"defect": "C on N's site"}, "method": {"name": "DD-RSH-CAM supercell at one k-point, with the atoms held where r²SCAN left them after a search in PBEsol, and corrected for its size", "program": "VASP 6.6.1, with our DFT code for the band gap and the permittivities, and pydefect 0.10.1 for the correction", "known_error": "Four deep acceptors' levels were 0.4 to 1.2 eV deeper than measured."}, "notes": ["Charges from +3 to −1 were calculated, in a supercell of 80 atoms whose images lie 9.6 Å apart. There, at one mean-value k-point, away from Γ, VASP relaxed 15 defect structures with PBEsol, and then, with r²SCAN, the best at each charge that the defect held. A relaxation stops, often at its first step in the second functional, once it is predicted to gain under 4 meV more in the first or 8 meV in the second, and that gain is counted. One that runs out of steps may have up to 50 meV left. The size correction (after Kumagai and Oba) uses a static permittivity of 9.5 to 9.8 by axis.", "Only the nearest neighbours are listed, so longer bonds may be left out.", "The remaining notes are on the crystal's structure and ground state.", "The gap in r²SCAN is typically 20 to 30% too narrow, by our tests."], "caution": "Some of these results are doubtful; see the notes after them.", "structure": {"cell": {"a": 4.496, "c": 8.515}, "sites": [["Zn", "2a", 0, 0, 0], ["Zn", "2c", 0, 0.5, 0.25], ["Ge", "2b", 0, 0, 0.5], ["Si", "2d", 0, 0.5, 0.75], ["N", "8g", 0.2059, 0.2607, 0.6299]], "relaxed_in": "r²SCAN", "starting_structure": "a calculated one from the Open Quantum Materials Database"}, "values": {"host_band_gap_eV": 4.59, "stable_charges": null, "transition_levels": [{"charges": "+3/+2", "above_valence_band_eV": 0.31, "below_conduction_band_eV": 4.27}, {"charges": "+2/0", "above_valence_band_eV": null, "below_conduction_band_eV": null}, {"charges": "0/-1", "above_valence_band_eV": 2.2, "below_conduction_band_eV": 2.38}]}, "ground_state": {"method": "r²SCAN", "program": "our DFT code", "energy_above_hull_meV_per_atom": 9, "magnetic_order": "none"}, "notes_on_the_results": {"notes": ["VASP then ran DD-RSH-CAM on six of the defect's structures and on the perfect cell, with the atoms held. Those are the states that were stable in r²SCAN or might become so, and the hybrid hasn't tested any other charge. The valence-band top is the perfect cell's highest level, moved by r²SCAN's step from its k-point to the true top, and the gap of 4.6 eV is DD-RSH-CAM's by our DFT code. DD-RSH-CAM's share of exact exchange falls from 100% at short range to 19% at long range, which is the inverse of the crystal's electronic permittivity, and is half way between at 0.3 Å.", "At a charge of +1 it was run only without spin, between two states that have spin. So a lower state there may have been missed, and the level that skips it isn't settled.", "As the Fermi level rises through the gap, the defect's charge seems to go from +3 to +2, then 0, then −1. (+3/+2) lies 0.31 eV above the valence-band top and 4.27 eV below the conduction-band bottom. (+2/0) isn't settled, and came out 0.97 eV above the valence-band top and 3.62 eV below the conduction-band bottom. It takes more than one electron at once (negative U), and there the charge +1 lies 0.62 eV higher. (0/−1) lies 2.20 eV above the valence-band top and 2.38 eV below the conduction-band bottom.", "Counting from the valence-band top, the study from r²SCAN's energies, in HSE06's gap of 4.0 eV, has (+3/+2) at 0.11 eV; (+2/+1) at 0.41 eV; (+1/0) at 0.50 eV; (0/−1) at 1.81 eV. That puts (+3/+2) 3.89 eV, (+2/+1) 3.59 eV, (+1/0) 3.50 eV and (0/−1) 2.19 eV below HSE06's conduction-band bottom.", "At a charge of −1, it has 1 Si at 1.78 Å, 1 Ge at 1.86 Å and 2 Zn at 1.97 Å, where N had 1 Si at 1.75 Å, 1 Ge at 1.86 Å and 2 Zn at 2.04 Å. At a charge of 0, with one unpaired electron and 50% of the atoms' spin on one C, it has 1 Si at 1.82 Å, 1 Ge at 1.91 Å and 2 Zn at 2.05 Å, where N had 1 Si at 1.75 Å, 1 Ge at 1.86 Å and 2 Zn at 2.04 Å. At a charge of +2, with one unpaired electron and 41% of the atoms' spin on one C, it has 1 N at 1.51 Å, 1 Si at 1.79 Å, 1 Ge at 1.98 Å and 1 Zn at 2.11 Å, where N had 1 Si at 1.75 Å, 1 Ge at 1.86 Å and 2 Zn at 2.04 Å (of which 1 Zn is now 2.97 Å away), and lies 0.7 Å off the site, and one N atom has moved 0.7 Å towards the defect's site. At a charge of +3, it has 1 N at 1.38 Å, 1 Si at 1.80 Å and 1 Ge at 2.04 Å, where N had 1 Si at 1.75 Å, 1 Ge at 1.86 Å and 2 Zn at 2.04 Å (of which 2 Zn are now 2.24 to 3.05 Å away), and lies 0.8 Å off the site, and one N atom has moved 0.8 Å towards the defect's site.", "At a charge of +3, DD-RSH-CAM leaves a force of 1.5 eV/Å, net of any in the perfect cell, on an atom, so that state might gain up to some tenths of an eV by relaxing.", "Another form of this crystal is 4 meV per atom lower, so this one may be unstable to a distortion that this supercell can't hold."]}, "run_times": {"this_property": ["Our DFT code, r²SCAN DFPT permittivity and Born charges with their ground state (8 atoms, 5×5×5 k-mesh, further k-points of its own for the field's response): 27 s on 4 vCPUs (AMD EPYC).", "Our DFT code, RPA@r²SCAN dielectric matrix at one q-point with its ground state (8 atoms, 9 k-points, 772 empty bands, 150 eV screening cutoff): 15 s on 4 vCPUs (AMD EPYC).", "Our DFT code, DD-RSH-CAM single point (8 atoms, 75 k-points): 12 s on 16 vCPUs (AMD EPYC).", "Our DFT code, DD-RSH-CAM's screened stand-in single point with band energies (8 atoms, 75 k-points, bands at 3 k-points): 29 s on 16 vCPUs (AMD EPYC).", "Our DFT code, r²SCAN single point (8 atoms, 5×5×5 k-mesh): 5 s on 4 vCPUs (AMD EPYC).", "Our DFT code, HSE06 single point with band energies (8 atoms, 75 k-points, bands at 3 k-points): 25 s on 16 vCPUs (AMD EPYC).", "Our DFT code, r²SCAN single point with band energies (8 atoms, 245 k-points, bands at 4 k-points): 7 s on 4 vCPUs (AMD EPYC).", "Our DFT code, r²SCAN DFPT Γ-point phonons, permittivity and Born charges with their ground state (8 atoms, 5×5×5 k-mesh, further k-points of its own for the field's response): 21 s on 16 vCPUs (Intel Xeon).", "pydefect, finite-size charge corrections, 26 runs: 2 to 5 s each on 4 vCPUs (AMD EPYC), summing to 76 s.", "Its runs, timed or not, include those on the perfect crystal, and the semilocal search for the defect's structures."]}}